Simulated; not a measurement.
{"formula": "Tl3Tm2BiTe6", "space_group": "C2/m", "property": "effective masses", "method": {"name": "r²SCAN+rVV10 without spin–orbit coupling or phonons, as the bare bands' conductivity masses, averaged over each edge's carriers at 300 K", "program": "Our DFT code and BoltzTraP2 26.3.1", "known_error": "We have no test with 4f electrons in the core, and in our tests on two lead chalcogenides, of whose gaps spin–orbit coupling takes much, masses without it were about four times the measured ones or more."}, "notes": ["A carrier's mass is the harmonic mean over directions.", "The distance to the next band is the least at one k-point, among the states within 0.1 eV of the edge.", "Spin–orbit coupling on its heavy atoms can change the masses markedly.", "Real 4f levels, which are left out, can lie within the gap, and then take the place of a band edge.", "Coordinates of k are in the reciprocal axes of the conventional cell.", "The remaining notes are on the crystal's structure and ground state.", "Tm is calculated as trivalent, with its 4f electrons held in the core, so their moment and levels are left out. Its PAW file is pslibrary's, regenerated with an added f projector that was set by agreement with VASP.", "Tm's empty 4f level may really lie below the conduction band, and narrow the gap.", "Without spin–orbit coupling, the gap in r²SCAN+rVV10 of a compound of Pb, Bi or Po can be far wider than the real one, as it is in PbTe and Bi₂Te₃."], "caution": "Some of these results are doubtful; see the notes after them.", "values": {"electron_mass_mₑ": 0.23, "electron_masses_by_direction_mₑ": {"along [10−1]": 0.11, "along b": 0.51, "at 6° from [101]": 0.55}, "electron_density_of_states_mass_mₑ": 0.33, "effective_density_of_conduction_states_at_300_K_per_cm3": 4.9e+18, "conduction_bottom_at": "zone-boundary point k = (0, 1, 0)", "distance_to_the_next_conduction_band_eV": 0.41, "hole_mass_mₑ": 0.28, "hole_masses_by_direction_mₑ": {"at 8° from c": 0.2, "at 8° from the normal to the bc plane": 0.33, "along b": 0.37}, "hole_density_of_states_mass_mₑ": 0.29, "effective_density_of_valence_states_at_300_K_per_cm3": 3.9e+18, "valence_top_at": "zone-boundary point k = (0, 0, 0.5)", "distance_to_the_next_valence_band_eV": 1.05}, "structure": {"cell": {"a": 7.649, "b": 13.253, "c": 8.412, "beta": 107.63}, "sites": [["Tl", "2a", 0, 0, 0], ["Tl", "4g", 0, 0.3354, 0], ["Tm", "4h", 0, 0.1672, 0.5], ["Bi", "2d", 0, 0.5, 0.5], ["Te", "4i", 0.2296, 0, 0.7149], ["Te", "8j", 0.2427, 0.3293, 0.7155]], "relaxed_in": "r²SCAN+rVV10", "starting_structure": "a calculated one from the Alexandria database"}, "ground_state": {"method": "r²SCAN+rVV10", "program": "our DFT code", "energy_above_hull_meV_per_atom": 5, "magnetic_order_without_4f_moments": "none"}, "notes_on_the_results": {"notes": ["Spin–orbit coupling, which is left out, may take much of so narrow a gap or invert it, which would make these masses false.", "The remaining notes are on the crystal's structure and ground state.", "A further run in VASP shows that spin–orbit coupling may open, close or invert a gap in the ground state."]}, "run_times": {"this_property": ["Our DFT code, r²SCAN+rVV10 single point with band energies, 6 runs (12 atoms, 4×4×4 k-mesh): from 19 s (bands at 55 k-points) to 53 s (bands at 320 k-points) on 16 vCPUs (Intel Xeon), summing to 3.8 min.", "BoltzTraP2, band interpolation and Boltzmann transport (12 atoms, 3 bands, 722 irreducible k-points): 29 s on 4 vCPUs (AMD EPYC).", "Together these used 62 vCPU-minutes."]}}